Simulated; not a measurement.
{"formula": "BaAsS3", "space_group": "P2_1/c", "property": "phonon spectrum", "method": {"name": "harmonic phonons by finite displacements in r²SCAN+rVV10", "program": "The DFT code for the forces and phonopy 4.13 for the interpolation, with our own scripts for the force constants and sums", "known_error": "In our tests of r²SCAN on insulators without moments, the highest optical frequency at Γ, without any longitudinal shift, was typically 1.3% from the measured one (91 crystals) and the entropy at 298 K 1.2% (62), with nine in ten within about 6 and 4%, but one soft polar mode was 30% too low."}, "notes": ["The force constants are from frozen waves at 8 distinct wavevectors, on a superlattice that is at least 13 Å across.", "The LO–TO splitting is from Born charges and ε∞ found by perturbation theory with r²SCAN.", "The optical frequencies at Γ are without the shift of the longitudinal modes.", "The sums over the modes are given whether or not the crystal survives to each temperature, and leave out anharmonicity and thermal expansion.", "An instability between the calculated wavevectors could be missed, as could a weak one to a uniform strain.", "The Debye temperature is that of a Debye spectrum with the same mean frequency, and can lie far from the usual one, which rests on the sound waves.", "The dispersion's lines are in the reciprocal axes of the conventional cell, and run from Γ up to the wave that doubles the primitive cell. A point with * is interpolated, which is least sure for the lowest branches, and can make a real mode imaginary. At ζ = 0 the longitudinal modes have their shift for that direction.", "Wavevectors q are in the reciprocal axes of the conventional cell.", "The remaining notes are on the crystal's structure and ground state.", "The gap in r²SCAN+rVV10 is typically 20 to 30% too narrow, by our tests."], "values": {"has_imaginary_modes": false, "highest_frequency_cm-1": 460, "optical_frequencies_at_gamma_cm-1": [55, 58, 60, 62, 64, 70, 70, 76, 86, 87, 88, 90, 90, 92, 99, 101, 101, 113, 117, 121, 129, 133, 135, 147, 149, 152, 159, 160, 160, 165, 172, 180, 182, 186, 188, 202, 202, 204, 209, 216, 221, 221, 231, 281, 281, 379, 381, 410, 411, 424, 428, 430, 432, 435, 446, 448, 450], "highest_longitudinal_frequency_at_gamma_cm-1": 460, "frequencies_at_zone_boundary_cm-1": {"q = (1/2, 0, 0)": [29, 34, 42, 49, 52, 56, 58, 62, 75, 77, 80, 80, 82, 88, 92, 93, 96, 99, 99, 99, 107, 112, 128, 130, 135, 136, 142, 151, 159, 160, 165, 166, 172, 172, 180, 180, 188, 193, 202, 204, 212, 212, 219, 220, 222, 224, 279, 284, 377, 379, 410, 410, 429, 430, 432, 437, 438, 440, 451, 456], "q = (0, 1/2, 0)": [32, 32, 45, 45, 58, 58, 62, 62, 64, 64, 72, 72, 89, 89, 90, 90, 97, 97, 106, 106, 113, 113, 129, 129, 131, 131, 150, 150, 156, 156, 161, 161, 168, 168, 180, 180, 190, 190, 201, 201, 210, 210, 219, 219, 229, 229, 281, 281, 382, 382, 410, 410, 425, 425, 433, 433, 440, 440, 453, 453], "q = (0, 0, 1/2)": [35, 35, 36, 36, 57, 57, 63, 63, 67, 67, 77, 77, 84, 84, 92, 92, 94, 94, 109, 109, 114, 114, 126, 126, 134, 134, 150, 150, 153, 153, 163, 163, 168, 168, 180, 180, 189, 189, 203, 203, 209, 209, 220, 220, 230, 230, 281, 281, 381, 381, 410, 410, 426, 426, 431, 431, 440, 440, 457, 457], "q = (0, 1/2, 1/2)": [35, 35, 44, 44, 51, 51, 60, 60, 70, 70, 82, 82, 84, 84, 91, 91, 99, 99, 100, 100, 114, 114, 127, 127, 131, 131, 151, 151, 157, 157, 160, 160, 169, 169, 182, 182, 189, 189, 202, 202, 204, 204, 224, 224, 226, 226, 281, 281, 380, 380, 410, 410, 426, 426, 431, 431, 440, 440, 455, 455], "q = (1/2, 0, 1/2)": [35, 35, 47, 47, 58, 58, 59, 59, 72, 72, 77, 77, 86, 86, 89, 89, 99, 99, 100, 100, 112, 112, 130, 130, 135, 135, 149, 149, 157, 157, 167, 167, 169, 169, 180, 180, 193, 193, 205, 205, 210, 210, 220, 220, 222, 222, 281, 281, 379, 379, 410, 410, 430, 430, 434, 434, 446, 446, 449, 449], "q = (1/2, 1/2, 0)": [38, 38, 46, 46, 53, 53, 59, 59, 70, 70, 73, 73, 84, 84, 94, 94, 98, 98, 104, 104, 112, 112, 129, 129, 136, 136, 150, 150, 159, 159, 166, 166, 170, 170, 179, 179, 193, 193, 204, 204, 209, 209, 218, 218, 224, 224, 282, 282, 379, 379, 410, 410, 427, 427, 437, 437, 443, 443, 451, 451], "q = (1/2, 1/2, 1/2)": [44, 44, 46, 46, 54, 54, 55, 55, 68, 68, 78, 78, 80, 80, 90, 90, 101, 101, 104, 104, 112, 112, 130, 130, 135, 135, 152, 152, 161, 161, 165, 165, 168, 168, 179, 179, 193, 193, 207, 207, 208, 208, 220, 220, 222, 222, 282, 282, 379, 379, 410, 410, 427, 427, 441, 441, 442, 442, 448, 448]}, "dispersion_cm-1": {"(ζ, 0, 0)": {"ζ = 0": [0, 0, 0, 55, 59, 60, 63, 64, 70, 70, 76, 87, 88, 89, 90, 92, 94, 101, 101, 107, 113, 117, 121, 129, 133, 135, 147, 149, 152, 160, 160, 160, 165, 172, 180, 182, 186, 188, 202, 204, 209, 216, 221, 221, 222, 231, 281, 281, 379, 384, 410, 411, 424, 428, 432, 435, 437, 448, 450, 452], "ζ = 1/4*": [18, 22, 45, 46, 51, 59, 60, 68, 69, 70, 78, 83, 84, 88, 91, 94, 95, 95, 102, 106, 110, 114, 124, 129, 135, 135, 145, 153, 155, 155, 165, 166, 169, 170, 180, 181, 190, 191, 204, 204, 206, 214, 220, 221, 222, 228, 280, 282, 379, 381, 410, 410, 427, 428, 434, 435, 438, 444, 452, 453], "ζ = 1/2": [29, 34, 42, 49, 52, 56, 58, 62, 75, 77, 80, 80, 82, 88, 92, 93, 96, 99, 99, 99, 107, 112, 128, 130, 135, 136, 142, 151, 159, 160, 165, 166, 172, 172, 180, 180, 188, 193, 202, 204, 212, 212, 219, 220, 222, 224, 279, 284, 377, 379, 410, 410, 429, 430, 432, 437, 438, 440, 451, 456]}, "(0, ζ, 0)": {"ζ = 0": [0, 0, 0, 55, 59, 60, 62, 64, 70, 70, 76, 86, 88, 90, 90, 90, 97, 99, 101, 106, 113, 117, 121, 129, 133, 135, 147, 149, 153, 159, 160, 160, 165, 172, 180, 182, 186, 191, 202, 202, 204, 216, 219, 221, 231, 232, 281, 281, 381, 383, 410, 411, 424, 428, 430, 435, 436, 446, 448, 456], "ζ = 1/4*": [16, 25, 29, 50, 56, 59, 62, 64, 66, 69, 73, 82, 87, 89, 91, 91, 96, 99, 102, 107, 113, 114, 125, 129, 131, 134, 149, 150, 153, 159, 161, 161, 165, 171, 179, 181, 187, 191, 201, 202, 205, 217, 217, 221, 230, 230, 281, 281, 381, 382, 410, 411, 424, 427, 431, 435, 437, 444, 450, 455], "ζ = 1/2": [32, 32, 45, 45, 58, 58, 62, 62, 64, 64, 72, 72, 89, 89, 90, 90, 97, 97, 106, 106, 113, 113, 129, 129, 131, 131, 150, 150, 156, 156, 161, 161, 168, 168, 180, 180, 190, 190, 201, 201, 210, 210, 219, 219, 229, 229, 281, 281, 382, 382, 410, 410, 425, 425, 433, 433, 440, 440, 453, 453]}, "(0, 0, ζ)": {"ζ = 0": [0, 0, 0, 55, 59, 60, 62, 64, 70, 70, 76, 86, 87, 88, 90, 90, 92, 101, 101, 106, 113, 117, 121, 133, 133, 135, 147, 152, 152, 160, 160, 160, 165, 172, 180, 182, 188, 188, 202, 204, 209, 210, 221, 221, 226, 231, 281, 281, 379, 384, 410, 411, 424, 428, 430, 432, 435, 448, 450, 460], "ζ = 1/4*": [19, 19, 30, 48, 50, 61, 63, 68, 68, 71, 77, 79, 85, 86, 90, 91, 92, 97, 107, 108, 113, 116, 122, 130, 134, 135, 148, 152, 152, 155, 161, 164, 166, 171, 180, 181, 188, 189, 202, 204, 209, 209, 221, 221, 227, 231, 281, 281, 380, 383, 410, 411, 424, 427, 430, 432, 436, 444, 453, 459], "ζ = 1/2": [35, 35, 36, 36, 57, 57, 63, 63, 67, 67, 77, 77, 84, 84, 92, 92, 94, 94, 109, 109, 114, 114, 126, 126, 134, 134, 150, 150, 153, 153, 163, 163, 168, 168, 180, 180, 189, 189, 203, 203, 209, 209, 220, 220, 230, 230, 281, 281, 381, 381, 410, 410, 426, 426, 431, 431, 440, 440, 457, 457]}}, "density_of_states": {"bin_width_cm-1": 25, "percent_of_modes": [1, 6, 11, 12, 7, 8, 12, 7, 11, 2, 0, 3, 0, 0, 0, 3, 4, 10, 3]}, "mean_frequency_cm-1": 193, "mean_frequency_by_element_cm-1": {"Ba": 80, "As": 228, "S": 219}, "debye_temperature_of_the_mean_frequency_K": 370, "widest_gap_cm-1": 93, "branch_groups": [{"branches": 34, "range_cm-1": [0, 172], "kinetic_energy_percent": {"S": 49, "Ba": 34, "As": 16}}, {"branches": 4, "range_cm-1": [179, 194], "kinetic_energy_percent": {"S": 83, "As": 13}}, {"branches": 8, "range_cm-1": [201, 232], "kinetic_energy_percent": {"S": 85, "As": 13}}, {"branches": 2, "range_cm-1": [279, 284], "kinetic_energy_percent": {"As": 64, "S": 36}}, {"branches": 2, "range_cm-1": [377, 385], "kinetic_energy_percent": {"S": 94}}, {"branches": 2, "range_cm-1": [409, 411], "kinetic_energy_percent": {"S": 78, "As": 22}}, {"branches": 8, "range_cm-1": [424, 460], "kinetic_energy_percent": {"S": 63, "As": 37}}], "zero_point_energy_meV_per_atom": 35.9, "vibrational_free_energy_meV_per_atom": {"50 K": 35, "100 K": 30, "200 K": 10, "298 K": -20, "600 K": -155, "1000 K": -392}, "vibrational_entropy_J_per_K_mol_atoms": {"50 K": 4.9, "100 K": 12.8, "200 K": 25.2, "298 K": 33.9, "600 K": 50.5, "1000 K": 63.0}, "isochoric_heat_capacity_J_per_K_mol_atoms": {"50 K": 8.0, "100 K": 14.9, "200 K": 20.6, "298 K": 22.7, "600 K": 24.3, "1000 K": 24.7}, "isochoric_specific_heat_at_298_K_J_per_g_K": 0.368, "mean_on_site_force_constant_N_per_m": {"Ba": 63, "As": 327, "S": 119}, "rms_displacement_along_one_axis_at_298_K_Å": {"Ba": 0.126, "As": 0.112, "S": 0.132}, "rms_displacement_along_one_axis_at_0_K_Å": {"Ba": 0.043, "As": 0.042, "S": 0.059}, "rms_displacement_by_axis_at_298_K_Å": {"Ba": {"a": 0.135, "b": 0.127, "c": 0.121}, "As": {"a": 0.115, "b": 0.113, "c": 0.108}, "S": {"a": 0.134, "b": 0.139, "c": 0.123}}}, "structure": {"cell": {"a": 6.866, "b": 7.967, "c": 11.944, "beta": 123.69}, "sites": [["Ba", "4e", 0.2004, 0.1068, 0.247], ["As", "4e", 0.1303, 0.6149, 0.0685], ["S", "4e", 0.1118, 0.1971, 0.95], ["S", "4e", 0.2972, 0.6976, 0.9698], ["S", "4e", 0.3517, 0.5114, 0.2665]], "relaxed_in": "r²SCAN+rVV10", "starting_structure": "a calculated one from the Alexandria database"}, "ground_state": {"method": "r²SCAN+rVV10", "program": "dft", "energy_above_hull_meV_per_atom": 5, "magnetic_order": "none"}, "notes_on_the_results": {"notes": ["The zone's boundary is listed only where a wave doubles the cell. The softest mode there has 48% of its kinetic energy on Ba, 27% on S and 25% on As."]}, "run_times": {"this_property": ["r²SCAN+rVV10 single point, 138 runs: from 7 s (20 atoms, 32 k-points) to 32 s (40 atoms, 16 k-points) on 16 vCPUs (AMD EPYC), summing to 46 min.", "r²SCAN DFPT permittivity and Born charges with their ground state (20 atoms, 36 k-points, further k-points of its own for the field's response): 23 s on 16 vCPUs (AMD EPYC).", "phonopy, phonon spectrum and thermal properties from given force constants (20 atoms): 4 s on 4 vCPUs (AMD EPYC).", "phonopy, phonon density of states from given force constants (20 atoms): 2 s on 4 vCPUs (AMD EPYC).", "phonopy, phonon dispersion from given force constants (20 atoms): 1 s on 4 vCPUs (AMD EPYC).", "Together these used 12 vCPU-hours."]}}